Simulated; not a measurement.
{"formula": "CuMgScSe3", "space_group": "Cmcm", "property": "elastic stiffness", "method": {"name": "r²SCAN, from the stresses under strains of about 1% with the atoms relaxed, at 0 K", "program": "dft", "known_error": "In our tests of r²SCAN on semiconductors and insulators without moments, the bulk modulus was typically 6% from the measured one (167 crystals), and the shear modulus 4%, mostly too high (57)."}, "notes": ["The constants are the independent ones, in Voigt's notation, with x along a and y in the plane of a and b.", "The first three moduli are a polycrystal's, as Hill's means of Reuss's and Voigt's bounds, and they give the sound speeds and the Debye temperature. The hydrostatic bulk modulus is a single crystal's, in the limit of zero pressure. The minimum conductivity is Cahill's estimate of what vibrations alone would carry in the same solid fully disordered, at high temperature, and isn't the crystal's.", "An elastically stable crystal can still have unstable vibrations.", "The remaining notes are on the crystal's structure and ground state.", "r²SCAN puts Cu's and Ag's filled d levels too high, so such a compound's gap is typically 0.6 to 1.1 eV too narrow, and can close."], "caution": "Some of these results are doubtful; see the notes after them.", "values": {"bulk_modulus_GPa": 60.7, "shear_modulus_GPa": 19.7, "young_modulus_GPa": 53.4, "poisson_ratio": 0.35, "elastically_stable": true, "elastic_constants_GPa": {"C11": 147, "C12": 34.3, "C13": 26.7, "C22": 110, "C23": 38.0, "C33": 97.4, "C44": 25.0, "C55": 13.2, "C66": 5.1}, "density_g_per_cm3": 5.06, "hydrostatic_bulk_modulus_GPa": 60.1, "bulk_modulus_bounds_GPa": [60.1, 61.4], "shear_modulus_bounds_GPa": [13.8, 25.7], "universal_anisotropy_index": 4.3, "bulk_over_shear_modulus": 3.08, "young_moduli_along_x_y_z_GPa": [134, 90.9, 82.6], "linear_compressibilities_along_x_y_z_per_TPa": [4.28, 5.35, 7.01], "longitudinal_sound_speed_km_per_s": 4.15, "transverse_sound_speed_km_per_s": 1.97, "mean_sound_speed_km_per_s": 2.22, "debye_temperature_K": 243, "minimum_lattice_thermal_conductivity_W_per_m_K": 0.61}, "structure": {"cell": {"a": 3.745, "b": 12.621, "c": 10.273}, "sites": [["Cu", "4c", 0, 0.48, 0.25], ["Mg", "4c", 0, 0.7694, 0.25], ["Sc", "4a", 0, 0, 0], ["Se", "4c", 0, 0.103, 0.25], ["Se", "8f", 0, 0.3584, 0.0719]], "relaxed_in": "r²SCAN", "starting_structure": "a calculated one from the Open Quantum Materials Database"}, "ground_state": {"method": "r²SCAN", "program": "dft", "energy_above_hull_meV_per_atom": 109, "magnetic_order": "none"}, "notes_on_the_results": {"notes": ["The crystal is so anisotropic that its polycrystal's shear modulus, and what follows from that, is only a rough guide."]}, "run_times": {"this_property": ["r²SCAN relaxation in a fixed cell for the elastic constants, 7 runs (12 atoms, 288 k-points): from 16 s (3 steps) to 60 s (5 steps) on 16 vCPUs, summing to 4.3 min.", "r²SCAN single point for the elastic constants (12 atoms, 288 k-points): 29 s on 4 vCPUs (Intel Xeon).", "Together these used 71 vCPU-minutes."]}}